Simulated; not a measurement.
{"formula": "MnF2", "space_group": "P4_2/mnm", "property": "relaxed structure and ground state", "method": {"name": "BLYP", "program": "dft", "in_general": "The crystal is relaxed with density functional theory in a plane-wave PAW code, using BLYP, a GGA functional, with spin. DFT starts from a learned potential's guess (PET-MAD or PET-OMat) where that lies near the starting structure, and from the starting structure too where the guess goes far. A few collinear magnetic orders are tried wherever a moment survives, and the relaxation keeps the starting symmetry unless such an order lowers it. All this is at 0 K, for perfectly ordered crystals, without zero-point energy, spin–orbit coupling, a Hubbard U or long-range dispersion forces."}, "values": {"volume_Å3_per_atom": 13.8, "density_g_per_cm3": 3.73, "formation_energy_eV_per_atom": -2.504, "band_gap_eV": 2.23, "least_direct_gap_eV": 2.29, "magnetic_order": "antiferromagnetic", "net_spin_moment_μB_per_formula_unit": 0.0, "largest_atomic_spin_moment_μB": 4.18}, "structure": {"cell": {"a": 4.979, "c": 3.339}, "sites": [["Mn", "2a", 0, 0, 0], ["F", "4f", 0.3032, 0.3032, 0]], "relaxed_in": "BLYP", "starting_structure": "a measured one from the Crystallography Open Database", "before_relaxation": {"space_group": "P4_2/mnm", "cell": {"a": 4.874, "c": 3.311}, "sites": [["Mn", "2a", 0, 0, 0], ["F", "4f", 0.3053, 0.3053, 0]]}}, "measured": ["Measured at an unlisted temperature: a = 4.874 Å and c = 3.311 Å (Baur and Khan, Acta Crystallographica B, 1971; COD 9007535). The relaxed volume is 5.2% larger. In the measured cell, the relaxed fractional coordinates put every atom within 0.02 Å of its measured place."], "notes_on_the_results": {"notes": ["Relaxed MnF₂: space group P4_2/mnm, 6 atoms in the primitive cell, 13.80 Å³ per atom, 3.73 g/cm³", "Neighbours: Mn has 6 F (2 at 2.14 and 4 at 2.17 Å) [MnF₆ octahedron, angles 79 to 101°]. F has 3 Mn (1 at 2.14 and 2 at 2.17 Å). The shortest Mn–Mn distance is 3.34 Å.", "Formation energy: −2.504 eV per atom, from α-Mn (space group I-43m, taken as ferrimagnetic, unlike the real metal) and F₂ molecules.", "Magnetism: antiferromagnetic, with no net moment. Spins are parallel out to 3.34 Å, and opposed in all of the Mn–Mn pairs at 3.90 Å and in none at 4.98 Å. The spins form alternating (100) layers, 2.5 Å apart. The moments within atomic spheres, whose radii are about 0.4 of each atom's shortest bond and so grow with it, are Mn ±4.18, F ±0.03 μB.", "This is the lowest state found from nine collinear starts. On the structure relaxed from parallel spins, rougher runs with fewer k-points give the states these energies in meV per Mn, by the share of Mn–Mn pairs that are opposed: this order (none at 3.36 Å, all at 3.91 Å and none at 4.99 Å), −55; half at 3.36 Å, 3/4 at 3.91 Å and none at 4.99 Å, −45; all at 3.36 Å, half at 3.91 Å and none at 4.99 Å, −35; all at 3.36 Å, half at 3.91 Å and half at 4.99 Å, −35; parallel, 0. With each relaxed and with the full k-points, this state lies 57 meV per Mn below parallel spins. The list leaves out further states, from −35 up.", "Band gap (BLYP): 2.23 eV, indirect, from X to Γ. The least direct gap is 2.29 eV, at Γ."]}, "run_times": {"this_calculation": ["BLYP single point, 13 runs (spin-polarised): from 2 s (6 atoms, 72 k-points, light settings) to 11 s (6 atoms, 448 k-points) on 4 vCPUs (Intel Xeon), summing to 81 s.", "BLYP relaxation, 2 runs (6 atoms, 175 k-points, spin-polarised): 10 s (5 steps) and 21 s (6 steps) on 4 vCPUs (Intel Xeon).", "BLYP single point with band energies, 2 runs (6 atoms, 448 k-points, spin-polarised): 12 s (bands at 24 k-points) and 14 s (bands at 138 k-points) on 4 vCPUs (Intel Xeon).", "Together these used 9.2 vCPU-minutes."]}}